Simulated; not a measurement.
{"formula": "BeSe", "space_group": "P4_2/mnm", "property": "electronic permittivity and Born charges", "method": {"name": "HSE06 perturbation theory, with the ions held, on the structure from r²SCAN", "program": "dft", "known_error": "In our tests of HSE06 on 19 crystals without moments, the electronic permittivity was typically 2% from the measured one, and at worst 35% too low."}, "notes": ["The indices and the reflectance, at normal incidence, hold well below the gap and above the vibrations, and the polarisability is by Clausius and Mossotti's relation. A single permittivity is a mean over directions, and the single index and the reflectance follow from the mean electronic permittivity. The principal indices are listed lowest first, and the birefringence is their spread.", "Tensors have x along a and y in the plane of a and b, and a Born tensor is that of the atom at its site's listed position, with a row for each direction of the field.", "The structure's stability wasn't tested in HSE06.", "The remaining notes are on the crystal's structure and ground state.", "The gap in r²SCAN is typically 20 to 30% too narrow, by our tests."], "caution": "Some of these results are doubtful; see the notes after them.", "structure": {"cell": {"a": 6.267, "c": 3.666}, "sites": [["Be", "4f", 0.1691, 0.1691, 0], ["Se", "4g", 0.191, 0.809, 0]], "relaxed_in": "r²SCAN", "starting_structure": "a calculated one from the Alexandria database"}, "values": {"electronic_permittivity": 5.33, "refractive_index": 2.31, "principal_refractive_indices": [2.289, 2.317, 2.317], "birefringence": 0.028, "reflectance_below_the_gap": 0.156, "electronic_polarisability_Å3_per_formula_unit": 5.07, "electronic_permittivity_tensor": [[5.37, 0, 0], [0, 5.37, 0], [0, 0, 5.24]], "born_charges_e": [{"site": "Be", "mean": 1.61, "tensor": [[1.65, 0.24, 0], [0.24, 1.65, 0], [0, 0, 1.53]]}, {"site": "Se", "mean": -1.61, "tensor": [[-1.65, 0.39, 0], [0.39, -1.65, 0], [0, 0, -1.53]]}]}, "measured": ["Measured on BeSe (F-43m): electronic permittivity 6.1."], "ground_state": {"method": "r²SCAN", "program": "dft", "energy_above_hull_meV_per_atom": 62, "magnetic_order": "none"}, "notes_on_the_results": {"notes": ["Those differ slightly, which adds to the error of any difference between the runs, and can by itself fail a check.", "The field's first k-mesh was too coarse, so HSE06's response is from a finer one.", "The remaining notes are on the crystal's structure and ground state.", "The crystal lies 62 meV per atom above another structure of this formula, one from the Materials Project in space group F-43m."]}, "run_times": {"this_property": ["HSE06 single point (8 atoms, 16 k-points): 9 s on 16 vCPUs (Intel Xeon).", "HSE06 DFPT permittivity and Born charges with their ground state (8 atoms, 16 k-points): 59 s on 16 vCPUs (Intel Xeon).", "HSE06 DFPT permittivity and Born charges with their ground state (8 atoms, 64 k-points, further k-points of its own for the field's response): 32 s on 16 vCPUs (AMD EPYC).", "Together these used 27 vCPU-minutes."]}}